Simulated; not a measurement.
{"formula": "RbAg2ZnF5", "space_group": "Immm", "property": "orbital make-up of the electronic states", "method": {"name": "r²SCAN, with Löwdin's projections of the states", "program": "our DFT code", "known_error": "In our tests on 61 crystals, our DFT code and VASP agreed within 0.05 eV on a centre and 1 point on a share nine times in ten, but another choice of orbitals often changes a share by 10 to 60% of itself, and typically moves a centre by 0.1 eV, or by 0.3 for an early metal's d and 0.7 for a metal's p."}, "notes": ["Our DFT code projects the states on free atoms' orbitals, made orthogonal by Löwdin's method, and our own script averages over energy, so counts and shares are approximate.", "A shell's centre is the mean energy of the middle 80% of its filled states, over all its element's atoms, and its marks are the means around their 10% and 90% points. Its count includes its share of the bonds, so a formally empty shell has one too.", "What a shell has below the lowest energy that is counted, as in the 2s bands of N, O and F, is left out, so its count can be short.", "In our tests against measurement (in arXiv:1505.05245 and arXiv:2007.11150), r²SCAN put the d states of Zn and Cd 1.6 to 3.2 eV too high.", "Energies are from the valence-band top, and states are counted down to −12 eV, or −17 for Rb 4p and Zn 3d. A shell may have gaps between its marks, so its centre is a mean and needn't be a level. Weight in a distant band can pull a mark far out, and the centre too.", "The shares of the highest filled and the lowest empty state are means over any states that are degenerate with them. Those within 0.3 eV can differ, since a flatter band nearby can outweigh that state.", "These states are calculated without spin–orbit coupling, which would split Rb 4p.", "The remaining notes are on the crystal's structure and ground state.", "r²SCAN puts Cu's and Ag's filled d levels too high, so such a compound's gap is typically 1 to 2 eV too narrow, and can close."], "caution": "Some of these results are doubtful; see the notes after them.", "values": {"filled_shells": {"Rb 4p": {"electrons_per_atom": 6.0, "centre_eV": -9.0, "lower_mark_eV": -9.1, "upper_mark_eV": -8.6}, "Ag 4d": {"electrons_per_atom": 10.0, "centre_eV": -0.87, "lower_mark_eV": -2.7, "upper_mark_eV": -0.3}, "Zn 3d": {"electrons_per_atom": 10.0, "centre_eV": -4.06, "lower_mark_eV": -5.5, "upper_mark_eV": -2.1}, "F 2p": {"electrons_per_atom": 5.8, "centre_eV": -3.52, "lower_mark_eV": -5.5, "upper_mark_eV": -1.5}}, "shares_within_0.3_eV_of_the_valence_band_top_percent": {"Ag 4d": 68, "F 2p": 26, "Zn 3d": 5, "the rest": 1}, "shares_within_0.3_eV_of_the_conduction_band_bottom_percent": {"F 2p": 4, "the rest": 95}, "shares_of_the_highest_filled_state_percent": {"Ag 4d": 63, "F 2p": 31, "Zn 3d": 6, "the rest": 1}, "shares_of_the_lowest_empty_state_percent": {"F 2p": 2, "the rest": 97}}, "structure": {"cell": {"a": 4.001, "b": 5.955, "c": 11.45}, "sites": [["Rb", "2a", 0, 0, 0], ["Ag", "4j", 0.5, 0, 0.2822], ["Zn", "2c", 0.5, 0.5, 0], ["F", "2d", 0.5, 0, 0.5], ["F", "8l", 0, 0.2348, 0.3719]], "relaxed_in": "r²SCAN", "starting_structure": "a calculated one from the Alexandria database"}, "ground_state": {"method": "r²SCAN", "program": "our DFT code", "energy_above_hull_meV_per_atom": 39, "magnetic_order": "none"}, "notes_on_the_results": {"notes": ["The highest energy at which Rb 4p holds most of the states is −8.74 eV, and the next band begins 1.85 eV above that.", "The rest of the states lies in shells that aren't named, such as most elements' outer s, or in no orbital, as between the atoms. At the conduction-band bottom it is so large that the named shells are a poor description. Most metals' empty p shells aren't projected on, so their neighbours' counts and shares take in part of that weight."]}, "run_times": {"this_property": ["Our DFT code, r²SCAN single point with density of states (9 atoms, 7×7×7 k-mesh, 15×15×15 k-mesh for the density of states): 31 s on 16 vCPUs (Intel Xeon)."]}}